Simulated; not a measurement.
{"material": "amorphous SiO₂/largely crystalline HfO₂ with an oxide layer of 75% Ca and 25% Ra", "family": "dipole layers between amorphous silica and largely crystalline hafnia", "design": {"dopant": "Ca", "codopant": "Ra", "share": 25}, "added_cations_1e14_per_cm2": {"Ca": 5.44, "Ra": 1.81}, "method": "Learned potentials made this structure. NEP89 quenched the two films, and PET-MAD relaxed them, and then, with every mass set to 25 u, melted the middle of the stack at 5000 K, held it at 3200 K for 4.5 ps, cooled it to 1400 K in 9 ps and then to 100 K, and relaxed it. r²SCAN at 500 eV (PAW, Γ point, dipole correction) then relaxed it for up to 12 steps, towards 0.12 eV/Å. Atoms tagged 0 stayed where the potentials put them, and those tagged 2 moved as one body. The undoped stacks' and crystalline oxides' values were calculated beforehand in the DFT code, with the same PAW files. A threshold shift is the vacuum step of a blank, which is the same stack with a layer of HfO₂, less this stack's.", "check_against_measurements": "This method missed its check: for six elements, differences between mean shifts were 0.32 V off, where 0.25 was allowed and predicting no change gives 0.44. That supports a large change's direction, and not its size. The other quantities are unchecked. No measured shift was compared for Ca. No measured shift was compared for Ra.", "limits": "There is no silicon channel, gate metal or fixed charge, and the layer was put at the interface by hand. The potentials have no explicit long-range electrostatics. PET-MAD's energies favour large dipoles more than r²SCAN's do, so it probably exaggerates differences between layers. The slab's free faces can set its gap. The melt's height is fixed by an assumed volume for each oxide, which the added thickness mostly repeats.", "note": "This is one small glass. Its step scatters from glass to glass by 0.6 to 1.2 V, depending on the layer, so only the mean of many is a prediction. A state's shares are as the DFT code divides it among the atoms, and another division would give other shares.", "zero_of_the_shifts": "The blank only adds HfO₂ to HfO₂, which should shift nothing, yet its vacuum step lies 0.26 ± 0.05 V from that of the stack with no layer, for an unknown cause. So the zero of these shifts is unsure by about that much, and those from the blank were mostly more negative than the measured ones.", "threshold_shift_of_all_cells_V": {"mean": -1.107, "standard_error": 0.083, "cells": 127, "mean_from_the_stack_with_no_layer": -0.846}, "r2SCAN": {"vacuum_step_hafnia_less_silica_eV": 0.478, "slab_gap_eV": 3.734, "highest_filled_state_shares": {"Si": 0.0, "O": 0.95, "Hf": 0.05, "Ca": 0.0, "Ra": 0.0}, "lowest_empty_state_shares": {"Si": 0.27, "O": 0.68, "Hf": 0.0, "Ca": 0.04, "Ra": 0.0}, "threshold_shift_V": -2.453, "largest_force_left_eV_per_angstrom": 0.027, "dopants": {"Ca": {"effective_coordination_number": 5.16, "oxygen_bond_angstrom": 2.381, "share_of_its_oxygens_on_Si": 0.54, "share_of_its_oxygens_on_Hf": 0.5}, "Ra": {"effective_coordination_number": 6.17, "oxygen_bond_angstrom": 2.807, "share_of_its_oxygens_on_Si": 0.33, "share_of_its_oxygens_on_Hf": 0.83}}, "Si_O_Si_bridges": 43, "oxygens_on_one_Si": 11, "O_O_bonds": 0}, "structure_from_the_learned_potentials": {"cell_angstrom": [10.5, 10.5, 29.0], "elements": "Si Si O O O Si O Si Si O O Si O O Si O O O O O O Si O O Si Si Si Si O O O Si O O O O Si O Si O O O O O Si O O O Si O O Si O Si O O Si O O O Si O Si O O O O O Si O Si O O O O Hf O Hf O Hf O O Hf O Hf Hf O O Hf O O O Hf O Hf O Hf O O O Hf O Hf O Hf Hf O Hf O O O O O O O O O O O O Hf O O O O Hf Hf O O Hf O O O Hf Hf Hf O Hf O O Hf O O O O Ca Ca O O O O Ca Ra Ca Ca O O O Ca Ra", "tags": "0110110001000111101101101011110110011101111111001001001110100000110001002121111122221222211212122111112211122121112121212212121212222122211122111111111111111111", "positions_angstrom": [[5.265, 9.789, 6.322], [7.484, 5.787, 9.334], [5.946, 4.962, 12.378], [4.364, 3.748, 6.727], [8.632, 5.335, 10.406], [0.234, 6.214, 13.106], [2.082, 4.79, 7.377], [4.171, 7.804, 8.335], [0.012, 1.104, 7.049], [5.348, 10.16, 11.752], [4.382, 6.175, 8.055], [0.307, 8.926, 6.057], [2.952, 1.602, 7.532], [7.971, 4.347, 13.999], [0.107, 8.119, 10.75], [9.874, 2.331, 13.638], [7.559, 6.81, 12.754], [5.263, 8.869, 7.699], [9.534, 1.804, 11.125], [0.976, 9.425, 10.703], [6.665, 4.502, 8.848], [4.408, 8.777, 11.432], [1.785, 2.94, 9.279], [0.81, 10.486, 6.16], [10.328, 2.887, 15.174], [8.231, 9.89, 6.294], [4.7, 0.803, 12.898], [6.23, 6.494, 11.901], [3.22, 1.152, 12.357], [0.953, 0.622, 12.526], [0.596, 0.721, 8.547], [7.924, 5.934, 14.1], [0.06, 4.94, 11.838], [3.448, 6.298, 5.686], [4.139, 8.991, 5.396], [10.441, 7.591, 12.272], [2.107, 10.438, 11.52], [8.764, 10.49, 12.798], [2.056, 1.378, 8.865], [2.998, 9.162, 12.085], [9.201, 8.435, 9.901], [10.412, 4.474, 15.401], [6.513, 6.679, 10.293], [3.688, 3.959, 13.381], [10.259, 5.335, 10.234], [4.655, 3.695, 10.736], [1.498, 8.148, 5.266], [10.365, 4.466, 8.854], [9.895, 1.077, 12.491], [6.758, 9.815, 5.636], [2.825, 8.132, 7.477], [5.943, 3.318, 9.772], [8.307, 6.558, 8.147], [2.994, 7.885, 5.869], [4.174, 8.259, 9.897], [2.691, 0.567, 10.077], [4.873, 3.705, 12.369], [8.932, 0.849, 6.686], [4.73, 0.27, 14.416], [9.318, 9.075, 5.368], [3.603, 5.219, 6.947], [0.397, 2.699, 6.938], [4.455, 2.186, 7.333], [5.073, 0.924, 6.496], [7.046, 2.526, 10.582], [0.54, 6.726, 9.952], [5.297, 2.321, 8.732], [10.45, 8.149, 7.476], [1.056, 3.74, 8.047], [5.056, 7.536, 12.24], [9.045, 8.014, 8.305], [8.076, 9.159, 7.727], [2.327, 5.678, 23.674], [3.713, 3.525, 17.344], [9.322, 5.678, 23.671], [9.58, 3.096, 18.271], [4.68, 8.032, 17.535], [3.989, 3.34, 19.279], [0.165, 9.57, 17.999], [7.355, 1.045, 19.634], [9.316, 2.869, 23.73], [2.321, 0.428, 23.68], [0.574, 1.72, 23.308], [0.577, 0.466, 21.724], [9.961, 6.042, 16.649], [9.329, 9.557, 22.211], [9.327, 0.429, 23.682], [0.573, 3.192, 21.922], [4.074, 6.968, 23.306], [0.566, 4.601, 17.906], [9.376, 4.546, 19.987], [5.824, 8.118, 23.733], [7.375, 5.087, 19.255], [5.82, 0.428, 23.667], [1.711, 8.276, 17.78], [7.582, 0.461, 21.724], [2.325, 4.306, 22.203], [10.28, 7.058, 18.64], [1.286, 6.902, 16.421], [8.659, 7.719, 16.748], [6.531, 7.254, 16.976], [5.42, 1.851, 19.709], [9.32, 4.303, 22.204], [7.56, 5.714, 21.724], [0.867, 5.623, 19.605], [4.162, 0.22, 19.54], [6.403, 8.945, 15.789], [5.817, 4.308, 22.207], [2.327, 2.87, 23.731], [0.589, 1.765, 18.036], [2.324, 8.12, 23.732], [2.566, 9.575, 16.519], [2.429, 4.387, 20.099], [8.493, 4.916, 17.482], [7.579, 8.438, 21.921], [9.244, 2.305, 16.238], [5.82, 5.676, 23.685], [9.475, 9.653, 20.204], [4.062, 0.459, 21.719], [2.364, 6.932, 19.157], [5.825, 9.55, 22.203], [5.817, 2.868, 23.731], [2.316, 9.694, 19.856], [4.076, 8.435, 21.914], [7.801, 10.257, 18.165], [4.069, 1.719, 23.3], [4.581, 9.647, 16.19], [4.072, 3.182, 21.906], [5.614, 4.54, 20.103], [7.574, 6.968, 23.308], [0.577, 8.438, 21.911], [0.579, 5.716, 21.719], [7.567, 3.188, 21.912], [0.538, 0.476, 19.541], [0.577, 6.972, 23.302], [2.326, 9.556, 22.205], [4.079, 5.712, 21.722], [8.837, 8.569, 18.694], [9.508, 6.469, 14.288], [7.329, 7.201, 19.018], [7.57, 1.722, 23.302], [9.33, 8.118, 23.734], [2.779, 1.723, 19.396], [9.339, 1.695, 19.807], [5.913, 5.48, 17.776], [2.476, 1.568, 16.911], [8.394, 3.558, 12.02], [1.604, 5.809, 13.714], [5.563, 2.232, 12.824], [1.426, 2.528, 15.143], [6.866, 6.235, 15.268], [2.297, 4.853, 15.63], [6.329, 3.424, 16.055], [1.812, 2.977, 12.832], [4.536, 6.871, 19.672], [7.502, 2.908, 18.615], [5.843, 9.757, 20.11], [4.613, 0.537, 17.535], [7.7, 0.397, 10.765], [8.752, 10.035, 15.434]]}, "structure_after_r2SCAN": {"cell_angstrom": [10.5, 10.5, 29.0], "elements": "Si Si O O O Si O Si Si O O Si O O Si O O O O O O Si O O Si Si Si Si O O O Si O O O O Si O Si O O O O O Si O O O Si O O Si O Si O O Si O O O Si O Si O O O O O Si O Si O O O O Hf O Hf O Hf O O Hf O Hf Hf O O Hf O O O Hf O Hf O Hf O O O Hf O Hf O Hf Hf O Hf O O O O O O O O O O O O Hf O O O O Hf Hf O O Hf O O O Hf Hf Hf O Hf O O Hf O O O O Ca Ca O O O O Ca Ra Ca Ca O O O Ca Ra", "tags": "0110110001000111101101101011110110011101111111001001001110100000110001002121111122221222211212122111112211122121112121212212121212222122211122111111111111111111", "positions_angstrom": [[5.265, 9.789, 6.322], [7.521, 5.763, 9.341], [6.2, 4.897, 12.344], [4.364, 3.748, 6.727], [8.694, 5.327, 10.391], [0.544, 6.096, 12.974], [2.082, 4.79, 7.377], [4.171, 7.804, 8.335], [0.012, 1.104, 7.049], [5.582, 10.04, 11.635], [4.382, 6.175, 8.055], [0.307, 8.926, 6.057], [2.952, 1.602, 7.532], [8.332, 4.238, 13.78], [0.265, 8.101, 10.683], [10.214, 2.255, 13.47], [7.796, 6.775, 12.741], [5.263, 8.869, 7.699], [9.785, 1.683, 10.975], [1.205, 9.351, 10.602], [6.665, 4.502, 8.848], [4.604, 8.679, 11.426], [1.794, 2.941, 9.274], [0.81, 10.486, 6.16], [10.774, 2.718, 14.996], [8.231, 9.89, 6.294], [5.002, 0.7, 12.8], [6.442, 6.451, 11.94], [3.529, 1.075, 12.25], [1.228, 0.554, 12.431], [0.596, 0.721, 8.547], [8.278, 5.803, 13.997], [0.204, 4.898, 11.718], [3.448, 6.298, 5.686], [4.139, 8.991, 5.396], [10.729, 7.511, 12.187], [2.348, 10.37, 11.449], [9.048, 10.407, 12.668], [2.056, 1.378, 8.865], [3.199, 9.099, 12.058], [9.307, 8.458, 9.889], [10.88, 4.306, 15.172], [6.621, 6.69, 10.318], [4.056, 3.802, 13.496], [10.316, 5.361, 10.19], [4.836, 3.59, 10.813], [1.498, 8.148, 5.266], [10.365, 4.466, 8.854], [10.171, 0.998, 12.36], [6.758, 9.815, 5.636], [2.825, 8.132, 7.477], [6.056, 3.244, 9.758], [8.307, 6.558, 8.147], [2.994, 7.885, 5.869], [4.265, 8.169, 9.902], [2.804, 0.571, 10.005], [5.189, 3.599, 12.419], [8.932, 0.849, 6.686], [5.074, 0.1, 14.274], [9.318, 9.075, 5.368], [3.603, 5.219, 6.947], [0.397, 2.699, 6.938], [4.455, 2.186, 7.333], [5.073, 0.924, 6.496], [7.242, 2.432, 10.412], [0.597, 6.724, 9.82], [5.297, 2.321, 8.732], [10.45, 8.149, 7.476], [1.056, 3.74, 8.047], [5.232, 7.46, 12.283], [9.045, 8.014, 8.305], [8.076, 9.159, 7.727], [2.988, 5.372, 23.466], [4.316, 3.238, 17.2], [9.984, 5.372, 23.463], [10.182, 2.839, 18.095], [5.248, 7.89, 17.469], [4.597, 2.987, 19.118], [0.783, 9.338, 17.79], [7.994, 0.779, 19.461], [9.977, 2.563, 23.522], [2.983, 0.122, 23.472], [1.235, 1.414, 23.1], [1.239, 0.16, 21.517], [10.508, 5.842, 16.495], [9.99, 9.251, 22.003], [9.989, 0.123, 23.474], [1.234, 2.886, 21.714], [4.736, 6.662, 23.098], [1.166, 4.357, 17.66], [10.034, 4.269, 19.792], [6.486, 7.812, 23.526], [8.001, 4.844, 19.116], [6.481, 0.122, 23.459], [2.321, 8.026, 17.622], [8.244, 0.155, 21.516], [2.987, 4.0, 21.995], [10.922, 6.817, 18.465], [1.843, 6.687, 16.209], [9.216, 7.498, 16.598], [7.096, 7.089, 16.904], [6.039, 1.52, 19.508], [9.981, 3.997, 21.997], [8.222, 5.408, 21.516], [1.502, 5.322, 19.388], [4.819, -0.136, 19.301], [6.934, 8.693, 15.594], [6.479, 4.002, 21.999], [2.988, 2.564, 23.523], [1.228, 1.554, 17.824], [2.986, 7.814, 23.524], [3.135, 9.317, 16.322], [3.054, 4.076, 19.891], [9.074, 4.692, 17.336], [8.24, 8.132, 21.714], [9.751, 2.104, 16.083], [6.481, 5.37, 23.477], [10.148, 9.396, 20.013], [4.724, 0.153, 21.511], [2.987, 6.593, 18.907], [6.487, 9.244, 21.995], [6.478, 2.562, 23.523], [2.957, 9.346, 19.597], [4.737, 8.129, 21.706], [8.429, 10.006, 17.978], [4.731, 1.413, 23.092], [5.13, 9.406, 16.005], [4.733, 2.876, 21.698], [6.254, 4.199, 19.913], [8.235, 6.662, 23.1], [1.239, 8.132, 21.704], [1.24, 5.41, 21.511], [8.228, 2.882, 21.704], [1.219, 0.244, 19.318], [1.239, 6.666, 23.094], [2.988, 9.25, 21.997], [4.74, 5.406, 21.514], [9.479, 8.328, 18.536], [9.868, 6.324, 14.171], [8.0, 6.954, 18.896], [8.232, 1.416, 23.094], [9.991, 7.812, 23.526], [3.383, 1.363, 19.219], [9.994, 1.418, 19.604], [6.464, 5.337, 17.71], [3.075, 1.34, 16.635], [8.654, 3.417, 11.853], [1.956, 5.619, 13.428], [5.903, 2.114, 12.754], [1.852, 2.314, 14.924], [7.283, 5.999, 15.226], [2.794, 4.659, 15.441], [6.903, 3.257, 16.006], [2.154, 2.943, 12.695], [5.119, 6.489, 19.456], [8.124, 2.657, 18.47], [6.514, 9.474, 19.907], [5.221, 0.315, 17.306], [7.95, 0.275, 10.696], [9.315, 9.82, 15.318]]}, "run_times": ["melt and quench of 2 cells with the learned potential PET-MAD, 64 runs (160 atoms): 3,443 to 6,582 s each on 4 vCPUs (AMD EPYC, Intel Xeon).", "r²SCAN relaxation, 127 runs (160 atoms): 231 to 2,718 s each on 16 vCPUs (AMD EPYC, Intel Xeon).", "HSE06 single point, 4 runs (160 atoms): 812 to 946 s each on 16 vCPUs (Intel Xeon)."]}